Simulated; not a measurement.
{"material": "amorphous Y₂O₃", "defect": "Ga in place of Y", "method": "These results are calculated by density functional theory, in the hybrid HSE06 unless a key names another functional. The film is modelled by 6 periodic cells, with no surface, which were chosen from 12 for a low energy and a wide gap. First the learned potential PET-MAD-S 1.6 quenched them from the melt at about 600 K/ps, with springs to keep hot anions from pairing. r²SCAN then aged each by keeping whichever of over 100 local disturbances lowered it, and r²SCAN+rVV10 relaxed it to zero stress. Plain r²SCAN then relaxed its atoms once more. Each site is a random Y atom of a cell. The film only relaxes about the defect, and isn't melted or annealed with it, so an impurity that was there during growth may be bonded otherwise. Our plane-wave PAW DFT code relaxed each charge at fixed volume and spin, first in r²SCAN (500 eV) from distorted starts and from the neighbouring charges' structures, and then in HSE06 (450 eV) from the best of those, at the k-point (¼, ¼, ¼), with Γ too for the band edges. Spin–orbit coupling and zero-point motion are left out. Charged cells have Kumagai and Oba's correction, and vertical levels that of Gake et al., both in our own code, with the film's dielectric constants from perturbation theory in r²SCAN, at Γ in one to three of its cells.", "known_error": "In our tests, mostly on vacancies, H and main-group guests in oxides and nitrides, a site's thermodynamic level in HSE06 moved by 0.05 eV in VASP at the same structures (root mean square), by 0.2 in a cell four times as large, and by 0.2 with 60% more starts, which moved a mean of six sites by 0.1. Most hardly moved, and a few by 1 eV or more. Those starts moved HSE06's vertical levels by 0.4 eV, and formation energies in both HSE06 and r²SCAN by 0.2, apart from two sites in Si₃N₄. Where we compared them, HSE06's gaps of such cells lay from about 1.5 eV under measured ones (SiO₂ and AlN) to about 1 over (Nb₂O₅), so whether a level near an edge is in a real film's gap isn't settled.", "check_against_measurements": "In HSE06, eleven vertical levels in amorphous oxides were 0.9 eV from measured absorption, photoemission and detrapping energies (root mean square), which misses our bar of 0.6, though an absorption also has the attraction that these leave out. The error in a change was 1.2 eV, against 2.1 for predicting none. HSE06's thermodynamic levels in two silicate glasses failed against redox potentials in melts: under 80% of pairs were in order, and changes were worse than predicting none. A melt compensates each charge and these cells don't, and the errors follow the defect's charge, by about 1 eV for each unit.", "definitions": "A level is the Fermi level at which two relaxed charges are equal in energy, whatever barrier lies between them. A vertical level keeps the atoms of its first charge, and has no attraction between electron and hole. Each method's edges are its own highest filled and lowest empty levels of the same cell with nothing added. They can be tail states, and they and the film's own traps can lie on the miscoordinated atoms that a fast quench leaves. U is the level at which a charge gains an electron less that at which it loses one. It is given only at sites where every carrier is on or beside the defect, and the spin on the Ga changes in both steps with no bond between anions made or broken, so its mean needn't be the difference of the mean levels. A carrier counts as spread if under about half of it lies in a sphere of 15 atoms' volume. So small a cell can't hold a shallow, hydrogen-like state. A state with no unpaired electron is spin-restricted. Each method has its own state of each charge, which is the lowest that it found, except that one with a spread carrier has to be 0.7 eV lower to count, and one with a carrier trapped elsewhere 0.5 eV. Charges that weren't tried can be lower, as the film itself can trap further carriers. A bond is any contact within 0.45 Å of the covalent radii's sum that no third atom bridges at over 80°. Formation energies have the Fermi level at the method's own valence edge, and exchange atoms with α-Ga and hcp Y. They leave out what the glass itself gained, where undoing the defect shows a gain. If the Ga held all the change, its formal valence would be the charge plus 3.", "charges_tried": ["+1", "0", "−1", "−2"], "sites": 6, "levels": [{"charges": "+1/0", "above_valence_edge_in_hse06_ev": {"mean": 0.92, "standard_deviation": 0.3, "sites": 6}, "below_conduction_edge_in_hse06_ev": {"mean": 4.28, "standard_deviation": 0.26, "sites": 6}, "above_valence_edge_by_site_in_hse06_ev": [0.88, 0.8, 1.47, 0.81, 0.59, 0.98], "above_valence_edge_where_all_carriers_are_on_or_beside_the_defect_in_hse06_ev": {"mean": 0.59, "sites": 1}, "above_valence_edge_in_r2scan_ev": {"mean": 0.27, "standard_deviation": 0.27, "sites": 6}, "notes_on_hse06": ["At 5 of the 6 sites a carrier lies mainly on the film's atoms beyond the defect's first neighbours at charge +1, in a trap that the film has anyway or that the defect made.", "At 1 of the 6 sites the spin changes on the atoms beside the Ga, and hardly on the Ga itself."]}, {"charges": "0/−1", "above_valence_edge_in_hse06_ev": {"mean": 4.38, "standard_deviation": 0.33, "sites": 6}, "below_conduction_edge_in_hse06_ev": {"mean": 0.82, "standard_deviation": 0.35, "sites": 6}, "above_valence_edge_by_site_in_hse06_ev": [4.76, 3.79, 4.31, 4.36, 4.56, 4.5], "above_valence_edge_in_r2scan_ev": {"mean": 3.5, "standard_deviation": 0.34, "sites": 6}}, {"charges": "−1/−2", "above_valence_edge_in_hse06_ev": {"mean": 3.45, "standard_deviation": 0.39, "sites": 6}, "below_conduction_edge_in_hse06_ev": {"mean": 1.75, "standard_deviation": 0.51, "sites": 6}, "above_valence_edge_by_site_in_hse06_ev": [3.1, 3.22, 3.03, 3.63, 3.75, 3.96], "above_valence_edge_in_r2scan_ev": {"mean": 2.7, "standard_deviation": 0.38, "sites": 6}}, {"charges": "0/−2", "above_valence_edge_in_hse06_ev": {"mean": 3.91, "standard_deviation": 0.28, "sites": 6}, "below_conduction_edge_in_hse06_ev": {"mean": 1.28, "standard_deviation": 0.38, "sites": 6}, "above_valence_edge_by_site_in_hse06_ev": [3.93, 3.5, 3.67, 4.0, 4.16, 4.23], "above_valence_edge_in_r2scan_ev": {"mean": 3.1, "standard_deviation": 0.3, "sites": 6}}], "vertical_levels": [{"from_charge": "+1", "to_charge": "0", "above_valence_edge_in_hse06_ev": {"mean": 2.3, "sites": 1}, "below_conduction_edge_in_hse06_ev": {"mean": 2.71, "sites": 1}, "above_valence_edge_by_site_in_hse06_ev": [null, null, null, null, 2.3, null], "notes_on_hse06": ["At 5 of the 6 sites there is no value, as a carrier lay away from the defect, the orbital nearest the gap wasn't the defect's, the changed state wasn't found on it, or a calculation failed. The mean leaves such sites out."]}, {"from_charge": "−1", "to_charge": "0", "above_valence_edge_in_hse06_ev": {"mean": 2.0, "standard_deviation": 0.48, "sites": 6}, "below_conduction_edge_in_hse06_ev": {"mean": 3.2, "standard_deviation": 0.6, "sites": 6}, "above_valence_edge_by_site_in_hse06_ev": [1.51, 1.56, 1.7, 2.17, 2.5, 2.57]}, {"from_charge": "−1", "to_charge": "−2", "above_valence_edge_in_hse06_ev": {"mean": 4.85, "standard_deviation": 0.38, "sites": 6}, "below_conduction_edge_in_hse06_ev": {"mean": 0.34, "standard_deviation": 0.51, "sites": 6}, "above_valence_edge_by_site_in_hse06_ev": [4.43, 4.48, 4.68, 5.01, 5.2, 5.32], "notes_on_hse06": ["At 2 of the 6 sites it lies within the conduction band."]}, {"from_charge": "−2", "to_charge": "−1", "above_valence_edge_in_hse06_ev": {"mean": 1.92, "standard_deviation": 0.22, "sites": 6}, "below_conduction_edge_in_hse06_ev": {"mean": 3.28, "standard_deviation": 0.35, "sites": 6}, "above_valence_edge_by_site_in_hse06_ev": [1.77, 1.95, 1.56, 2.02, 2.21, 2.01]}], "u_by_charge_in_hse06_ev": {"−1": {"mean": -0.93, "standard_deviation": 0.45, "sites": 6}}, "states_in_hse06": [{"charge": "+1", "sites_by_where_its_carriers_lie": {"some trapped elsewhere in the film": 5, "on or beside the defect": 1}, "sites_where_it_is_the_lowest_of_the_charges_tried_somewhere_in_the_gap": 6, "sites_by_unpaired_electrons": {"1": 6}, "sites_by_element_with_most_spin": {"O": 6}, "the_guests_spin_and_bonds_are_of": "the 1 of these sites with no carrier elsewhere", "spin_on_the_added_Ga_where_the_state_has_unpaired_electrons": {"mean": -0.01, "sites": 1}, "bonds_of_the_added_Ga": {"O": {"mean_number": 5.0, "mean_length_angstrom": 1.97}}, "formation_energy_in_r2scan_ev": {"mean": 4.31, "standard_deviation": 0.36, "sites": 6}}, {"charge": "0", "sites_where_it_is_the_lowest_of_the_charges_tried_somewhere_in_the_gap": 6, "sites_by_unpaired_electrons": {"0": 6}, "bonds_of_the_added_Ga": {"O": {"mean_number": 4.2, "mean_length_angstrom": 1.9}}, "formation_energy_in_r2scan_ev": {"mean": 4.58, "standard_deviation": 0.21, "sites": 6}}, {"charge": "−1", "sites_by_where_its_carriers_lie": {"on or beside the defect": 6}, "sites_where_it_is_the_lowest_of_the_charges_tried_somewhere_in_the_gap": 0, "sites_by_unpaired_electrons": {"1": 6}, "sites_by_element_with_most_spin": {"Ga": 6}, "spin_on_the_added_Ga_where_the_state_has_unpaired_electrons": {"mean": 0.5, "standard_deviation": 0.05, "sites": 6}, "bonds_of_the_added_Ga": {"O": {"mean_number": 3.3, "mean_length_angstrom": 1.94}, "Y": {"mean_number": 0.3, "mean_length_angstrom": 3.41}}, "formation_energy_in_r2scan_ev": {"mean": 8.08, "standard_deviation": 0.38, "sites": 6}}, {"charge": "−2", "sites_by_where_its_carriers_lie": {"on or beside the defect": 6}, "sites_where_it_is_the_lowest_of_the_charges_tried_somewhere_in_the_gap": 6, "sites_by_unpaired_electrons": {"0": 6}, "bonds_of_the_added_Ga": {"O": {"mean_number": 2.5, "mean_length_angstrom": 2.0}, "Y": {"mean_number": 1.0, "mean_length_angstrom": 3.2}}, "formation_energy_in_r2scan_ev": {"mean": 10.78, "standard_deviation": 0.68, "sites": 6}}], "film": {"cells": 6, "atoms_in_a_cell": {"O": 63, "Y": 42}, "atoms_of_all_its_cells_by_number_of_bonds_in_r2scan": {"O": {"3": 35, "4": 296, "5": 45, "6": 2}, "Y": {"5": 39, "6": 160, "7": 53}}, "density_in_r2scan_rvv10_g_per_cm3": 5.09, "static_dielectric_constant_in_r2scan": 17.94, "electronic_dielectric_constant_in_r2scan": 3.91, "gap_in_hse06_ev": 5.2, "gap_in_r2scan_ev": 4.19, "cells_found_to_trap_one_hole_stably_with_nothing_added_in_hse06": "6 of 6", "level_of_that_hole_above_valence_edge_in_hse06_ev": {"mean": 0.88, "standard_deviation": 0.12, "sites": 6}, "cells_found_to_trap_one_electron_stably_with_nothing_added_in_hse06": "6 of 6", "level_of_that_electron_above_valence_edge_in_hse06_ev": {"mean": 4.74, "standard_deviation": 0.13, "sites": 6}}, "run_times": ["a batch of r²SCAN relaxations in our DFT code, 143 runs (105 atoms): 16 to 1,015 s each on 16 vCPUs (AMD EPYC).", "a batch of r²SCAN single points in our DFT code, 6 runs (105 atoms): 10 to 14 s each on 16 vCPUs (AMD EPYC).", "a batch of HSE06 relaxations in our DFT code, 44 runs (105 atoms): 95 to 2,886 s each on 16 vCPUs (AMD EPYC, Intel Xeon).", "a batch of HSE06 single points in our DFT code, 12 runs (105 atoms): 34 to 804 s each on 16 vCPUs (AMD EPYC)."]}